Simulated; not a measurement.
{"formula": "K2Te2", "space_group": "P6_3/mmc", "property": "electric field gradients and quadrupole couplings", "method": {"name": "r²SCAN+rVV10", "program": "dft", "known_error": "In our tests on 74 crystals, 83 quadrupole couplings of various elements lay typically 10% from the measured ones, and within 25% four times in five, though small ones can be far off."}, "notes": ["The gradients are for atoms at rest. Vzz is the tensor's principal value of largest size. A coupling is the size of eQVzz/h, for the isotope's tabulated quadrupole moment Q (Stone, IAEA, INDC(NDS)-0833, 2021). A site's number counts its element's sites in the structure's order.", "Spin–orbit coupling is left out, which can move the gradients at and beside Te. In our tests it moved some heavy elements' by next to nothing, and Bi's in Bi₂Se₃ by over half.", "The remaining notes are on the crystal's structure and ground state.", "A real form can lie above another if it is made at high pressure or temperature. DFT can also misrank two forms, as r²SCAN puts rutile above anatase, and hcp Co above bcc.", "Without spin–orbit coupling, a narrow gap in r²SCAN+rVV10 of a compound of Sb, Te, Hg or Tl can be too wide as well as too narrow.", "With spin–orbit coupling a gap in r²SCAN+rVV10 is usually too narrow, so it needn't be nearer the real one than the gap without."], "values": {"sites": {"K1": {"Vzz_1e21_V_per_m2": 0.79, "asymmetry": 0.0, "Vzz_axis": "along c", "isotope": "39K", "quadrupole_coupling_size_MHz": 1.15, "highest_NQR_line_MHz": 0.573}, "K2": {"Vzz_1e21_V_per_m2": 0.163, "asymmetry": 0.0, "Vzz_axis": "along c", "isotope": "39K", "quadrupole_coupling_size_MHz": 0.238, "highest_NQR_line_MHz": 0.119}, "Te": {"Vzz_1e21_V_per_m2": 84.5, "asymmetry": 0.0}}}, "structure": {"cell": {"a": 5.557, "c": 12.147}, "sites": [["K", "2a", 0, 0, 0], ["K", "2c", "1/3", "2/3", 0.25], ["Te", "4f", "1/3", "2/3", 0.6342]], "relaxed_in": "r²SCAN+rVV10", "starting_structure": "a calculated one from the Materials Project"}, "ground_state": {"method": "r²SCAN+rVV10", "program": "dft", "energy_above_hull_meV_per_atom": 17, "magnetic_order": "none"}, "notes_on_the_results": {"notes": ["The remaining notes are on the crystal's structure and ground state.", "The crystal lies 17 meV per atom above another structure of this formula, one built by analogy with a form of RbTe, in space group Pbam."]}, "run_times": {"this_property": ["r²SCAN+rVV10 single point with electric field gradients (8 atoms, 147 k-points): 10 s on 4 vCPUs (AMD EPYC)."]}}